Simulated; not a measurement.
{"formula": "FrZnGaF6", "space_group": "Imma", "property": "spin–orbit splittings at the band edges", "method": {"name": "r²SCAN with spin–orbit coupling", "program": "dft", "known_error": "In our tests on 11 semiconductors with no atom heavier than tellurium, r²SCAN's split-off energies were typically 5% under the measured ones (in Carrier and Wei, arXiv:cond-mat/0403409), while its gaps are usually too narrow, and its spin splittings have had only one test against measurement (Sakano et al., arXiv:1205.3005)."}, "notes": ["The bands, and so the gap, were made self-consistent with spin–orbit coupling, with no atom moved.", "The crystal has an inversion, which with time reversal keeps every level twofold, so no band's spins are split.", "The remaining notes are on the crystal's structure and ground state.", "Nearly all the compounds of Fr from which the hull is built are copies of like elements' compounds, so a missing competing phase is likelier than usual.", "The gap of a halide in r²SCAN is typically 25 to 35% too narrow, by our tests."], "values": {"r²SCAN_gap_without_the_coupling_eV": 4.69, "r²SCAN_gap_with_the_coupling_eV": 4.69, "valence_top_at": "Γ", "conduction_bottom_at": "Γ", "valence_spin_splitting_meV": 0, "valence_spin_splitting_coefficient_α_eV_Å": 0, "conduction_spin_splitting_meV": 0, "conduction_spin_splitting_coefficient_α_eV_Å": 0}, "structure": {"cell": {"a": 7.298, "b": 7.343, "c": 10.382}, "sites": [["Fr", "4e", 0, 0.25, 0.6231], ["Zn", "4c", 0.25, 0.25, 0.25], ["Ga", "4a", 0, 0, 0], ["F", "4e", 0, 0.25, 0.3225], ["F", "4e", 0, 0.25, 0.9422], ["F", "16j", 0.1835, 0.0479, 0.1215]], "relaxed_in": "r²SCAN", "starting_structure": "a guess, made by putting other elements into another crystal's structure, with its cell estimated from like compounds, by learned potentials and a fit to DFT's volumes"}, "ground_state": {"method": "r²SCAN", "program": "dft", "energy_above_hull_meV_per_atom": 0, "magnetic_order": "none"}, "notes_on_the_results": {"notes": ["Without the coupling, neither edge is a threefold level that lies clear of the other bands, so no split-off energy is given."]}, "run_times": {"this_property": ["r²SCAN+SOC single point with band energies (18 atoms, 45 k-points, with a search for the band edges over many further k-points): 4.4 min on 16 vCPUs (Intel Xeon)."]}}